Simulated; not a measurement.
{"formula": "Na2MgGeBr6", "space_group": "R3", "property": "relaxed structure and formation energy", "method": {"name": "r²SCAN+rVV10", "program": "dft"}, "notes": ["A learned potential took the relaxation's first steps, and DFT finished it. No distortion of lower symmetry was looked for, except any that an order of spins or orbitals brings, so the crystal may be unstable against one.", "The hull is built from a list of measured and predicted phases of these elements, in the same method. Most of those were relaxed by a learned potential and then loosely by DFT, which in a few left the potential's cell as it was.", "A label such as Na1 counts that element's sites, in the structure's order.", "The formation energy is relative to bcc Na, hcp Mg, diamond Ge and solid Br₂.", "Our list of phases has no other structure of this formula, so none was compared.", "The gap of a halide in r²SCAN+rVV10 is typically 25 to 35% too narrow, by our tests."], "structure": {"cell": {"a": 7.103, "c": 18.95}, "sites": [["Na", "3a", 0, 0, 0], ["Na", "3a", 0, 0, 0.4944], ["Mg", "3a", 0, 0, 0.6949], ["Ge", "3a", 0, 0, 0.1968], ["Br", "9b", 0.002, 0.3695, 0.4339], ["Br", "9b", 0.0449, 0.695, 0.2709]], "relaxed_in": "r²SCAN+rVV10", "before_relaxation": {"source": "a calculated one from the Alexandria database", "space_group": "R3", "cell": {"a": 7.246, "c": 19.226}, "sites": [["Na", "3a", 0, 0, 0], ["Na", "3a", 0, 0, 0.4943], ["Mg", "3a", 0, 0, 0.6981], ["Ge", "3a", 0, 0, 0.1997], ["Br", "9b", 0.0009, 0.3752, 0.4364], ["Br", "9b", 0.0512, 0.7007, 0.2735]]}}, "values": {"formation_energy_eV_per_atom": -1.358, "energy_above_hull_meV_per_atom": 44, "cohesive_energy_eV_per_atom": 3.06, "band_gap_eV": 3.46, "gap_is_direct": false, "least_direct_gap_eV": 3.63, "density_g_per_cm3": 3.74, "volume_Å3_per_atom": 27.6, "magnetic_order": "none", "dimensions_of_bonding": 3, "is_polar": true, "nearest_neighbours_Å": {"Mg–Br": 2.63, "Ge–Br": 2.73, "Na–Br": 2.86}, "neighbours": {"Na1": "6 Br (3 at 2.88 and 3 at 2.96 Å) [NaBr₆ octahedron, angles 81 to 104°]", "Na2": "6 Br (3 at 2.86 and 3 at 3.00 Å) [NaBr₆ octahedron, angles 77 to 105°]", "Mg": "6 Br (3 at 2.63 and 3 at 2.76 Å) [MgBr₆ octahedron, angles 85 to 95°]", "Ge": "6 Br (3 at 2.73 and 3 at 2.91 Å) [GeBr₆ octahedron, angles 85 to 96°]", "Br1": "1 Mg at 2.63 Å, 2 Na at 2.86 and 2.96 Å and 1 Ge at 2.91 Å", "Br2": "1 Ge at 2.73 Å, 1 Mg at 2.76 Å and 2 Na at 2.88 and 3.00 Å"}, "shortest_distances_of_other_pairs_Å": {"Na–Ge": 3.73, "Na–Mg": 3.8}, "lowest_mixture_of_other_formulas": [{"formula": "NaBr", "space_group": "Fm-3m", "share_of_atoms": 0.4, "formation_energy_eV_per_atom": -1.8, "structure_is_from": "the Materials Project"}, {"formula": "GeBr2", "space_group": "P2_1/c", "share_of_atoms": 0.3, "formation_energy_eV_per_atom": -0.563, "structure_is_from": "the Materials Project"}, {"formula": "MgBr2", "space_group": "P-3m1", "share_of_atoms": 0.3, "formation_energy_eV_per_atom": -1.71, "structure_is_from": "the Materials Project"}], "energy_above_that_mixture_meV_per_atom": 44}, "notes_on_the_results": {"notes": ["Through its 6 Br, Na1 shares a face with 1 Ge, edges with 3 Mg, and corners with 6 Na (Na–Br–Na 123 to 126°) and 3 Ge. Through its 6 Br, Na2 shares a face with 1 Mg, edges with 3 Ge, and corners with 6 Na (Na–Br–Na 123 to 126°) and 3 Mg. Through its 6 Br, Mg shares a face with 1 Na, edges with 3 Na, and corners with 3 Na and 6 Ge. Through its 6 Br, Ge shares a face with 1 Na, edges with 3 Na, and corners with 3 Na and 6 Mg.", "No moments survive from a start with parallel spins.", "The band gap is indirect, from the zone-boundary point k = (0, 0.5, 1) to the zone-boundary point k = (0.5, 0, 0.5). The least direct gap lies at the zone-boundary point k = (0.5, 0, 0.5). Here k is in the reciprocal axes of the conventional cell."], "on_the_method": {"known_error": "On compounds with a large volume per atom in our tests, it missed measured formation enthalpies by 0.06 eV per atom and volumes by 1.7% on average. Its competing phases and elements may have used any of our builds. Put on one zero, their energies agreed within 0.13 meV per atom in nine of ten, but about one magnetic run in fifty ended in another state."}}, "run_times": {"relaxation_and_ground_state": ["The learned potential PET-MAD, first guess at the structure, which DFT may not use (10 atoms): 14 s on 4 vCPUs (Intel Xeon).", "r²SCAN+rVV10 single point, 2 runs (10 atoms): 18 s (50 k-points, spin-polarised) and 19 s (162 k-points) on 4 vCPUs (Intel Xeon).", "r²SCAN+rVV10 relaxation (10 atoms, 50 k-points, 7 steps): 9 s on 16 vCPUs (Intel Xeon).", "r²SCAN+rVV10 single point with band energies, 2 runs (10 atoms, 50 k-points): 18 s (bands at 22 k-points) and 26 s (bands at 42 k-points) on 4 vCPUs (Intel Xeon).", "Together these used 8.7 vCPU-minutes."]}}